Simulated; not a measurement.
{"formula": "NbSbO4", "space_group": "Pna2_1", "property": "the electronic and static permittivities, Born charges and optical vibrations at Γ", "method": {"name": "the dielectric response, starting from the crystal as relaxed in r²SCAN0", "program": "our DFT code", "run_in": "r²SCAN0", "by_quantity": ["birefringence: r²SCAN0, of the electrons alone, at long wavelengths; in size", "refractive index: r²SCAN0, of the electrons alone, at long wavelengths"], "in_general": "Perturbation theory gives the electronic permittivity and, except in most magnets, the Born charges. Where it can't take the ground state's functional, another stands in. Harmonic vibrations give the ions' part. Against measurements, r²SCAN's electronic permittivity was typically 5% off (HSE06's 2%), at worst 31% high or 66% low, and the top frequency 3%. Across 120 crystals, r²SCAN's static permittivity was typically 4% off below 20, and 21% above. Our DFT code gives the electrons' response and force constants. A repeat uses VASP. Our own scripts take slopes where runs give only forces or Berry phases, impose symmetry and sum rules, find the modes, and apply Gonze and Lee's formulas.", "caveats": ["Our DFT code calculated the response to a field and the vibrations at Γ by perturbation theory in r²SCAN0, for the relaxed crystal. The force constants come from a coarser k-mesh than usual, and are corrected by the change that r²SCAN shows between the two. The field's k-mesh was a little too coarse. So the response is corrected by two thirds of the change that r²SCAN shows from that mesh to a converged one, since HSE06's electronic permittivity changed by about that share in our tests.", "Those differ slightly, which adds to the error of any difference between the runs, and can by itself fail a check."]}, "values": {"electronic_permittivity": 4.93, "static_permittivity": 57.4, "refractive_index": 2.221, "birefringence": 0.039, "lowest_optical_vibration_at_Γ_in_cm⁻¹": 46, "highest_vibration_at_Γ_without_the_longitudinal_shift_in_cm⁻¹": 948, "highest_vibration_at_Γ_with_the_longitudinal_shift_in_cm⁻¹": 954}, "structure": {"cell": {"a": 5.529, "b": 4.903, "c": 11.851}, "sites": [["Nb", "4a", 0.1056, 0.0135, 0], ["Sb", "4a", 0.0413, 0.45, 0.2525], ["O", "4a", 0.0798, 0.7058, 0.4374], ["O", "4a", 0.1365, 0.2206, 0.5373], ["O", "4a", 0.1482, 0.8328, 0.8357], ["O", "4a", 0.1703, 0.1669, 0.1464]], "relaxed_in": "r²SCAN0", "starting_structure": "a measured one from the Crystallography Open Database"}, "notes_on_the_results": {"notes": ["Our DFT code calculated the response to a field and the vibrations at Γ by perturbation theory in r²SCAN0, for the relaxed crystal. The force constants come from a coarser k-mesh than usual, and are corrected by the change that r²SCAN shows between the two. The field's k-mesh was a little too coarse. So the response is corrected by two thirds of the change that r²SCAN shows from that mesh to a converged one, since HSE06's electronic permittivity changed by about that share in our tests. Uncorrected, its mean is 4.80.", "Electronic permittivity ε∞, with the ions held: 5.02 along a, 4.84 along b and 4.94 along c, with a mean of 4.93. Well below the gap and above the vibrations, the mean gives a refractive index of 2.221, and the birefringence is 0.039.", "Born charges in e, as means over directions: Nb +7.39 (principal values +6.52, +7.53 and +8.11), Sb +4.21 (principal values +3.25, +4.18 and +5.18), O1 −3.10 (principal values −5.52, −2.60 and −1.19), O2 −2.98 (principal values −6.10, −1.52 and −1.33), O3 −2.57 (principal values −3.61, −3.09 and −1.03), O4 −2.93 (principal values −5.20, −2.54 and −1.05). For a shift and a field along c they are +6.77, +4.71, −2.73, −1.54, −2.98 and −4.24.", "Static permittivity, with the ions free and the cell held: 25.7 along a, 35.1 along b and 111 along c, with a mean of 57.4. Of the 52.5 that the ions add to the mean, 20.2 comes from the vibration at 46 cm⁻¹ (kinetic energy 64% Sb, 20% O and 16% Nb) and 7.63 from that at 106 cm⁻¹ (51% O, 25% Nb and 24% Sb). The polar vibrations' mean frequency, weighted by what each adds and taken over inverse squares, is 69 cm⁻¹.", "Optical vibrations at Γ, without the longitudinal shift, run from 46 to 948 cm⁻¹, and number 69. The lowest one's kinetic energy is 64% Sb, 20% O and 16% Nb, and the highest one's 98% O. With the field that a long polar wave brings, the highest frequency in any direction is 954 cm⁻¹."]}, "run_times": {"this_calculation": ["Our DFT code, r²SCAN0 DFPT Γ-point phonons with their ground state (24 atoms, 18 k-points): 42 min on 16 vCPUs (AMD EPYC).", "Our DFT code, r²SCAN DFPT Γ-point phonons with their ground state, 2 runs (24 atoms): 1.8 min (18 k-points) and 2.5 min (36 k-points) on 16 vCPUs.", "Our DFT code, r²SCAN0 single point (24 atoms, 8 k-points): 38 s on 16 vCPUs (Intel Xeon).", "Our DFT code, r²SCAN0 DFPT permittivity and Born charges with their ground state (24 atoms, 8 k-points): 11 min on 16 vCPUs (Intel Xeon).", "Our DFT code, r²SCAN DFPT permittivity and Born charges with their ground state (24 atoms, 8 k-points): 2.2 min on 4 vCPUs (AMD EPYC).", "Our DFT code, r²SCAN DFPT permittivity and Born charges with their ground state (24 atoms, 36 k-points, further k-points of its own for the field's response): 45 s on 16 vCPUs (Intel Xeon).", "Together these used 16 vCPU-hours."]}}